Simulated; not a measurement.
{"formula": "Ti3CrRh2", "space_group": "P4/mmm", "property": "relaxed structure and formation energy", "method": {"name": "r²SCAN", "program": "dft", "known_error": "On magnetic metals in our tests, it missed measured formation enthalpies by 0.08 eV per atom and volumes by 2% on average. Its competing phases and elements may have used any of our builds. Put on one zero, their energies agreed within 0.13 meV per atom in nine of ten, but about one magnetic run in fifty ended in another state."}, "notes": ["A learned potential took the relaxation's first steps, and DFT finished it. No distortion of lower symmetry was looked for, except any that an order of spins or orbitals brings, so the crystal may be unstable against one.", "The hull is built from a list of measured and predicted phases of these elements, in the same method. Most of those were relaxed by a learned potential and then loosely by DFT, which in a few left the potential's cell as it was.", "In our tests the cohesive energies of 22 transition metals missed by 0.4 eV per atom on average, and a compound carries its elements' errors in proportion.", "The states at the Fermi level are averaged over about 0.1 eV.", "A label such as Ti1 counts that element's sites, in the structure's order.", "The formation energy is relative to ω-Ti (lower in r²SCAN than its usual form), antiferromagnetic bcc Cr and fcc Rh.", "r²SCAN puts the magnetic metals Cr, Fe and Co too low in energy beside many of their compounds, so one that has been made can seem unstable, most of all where that element is among its competing phases. In our tests, the formation energies of CoSb, Co₂P, Zr₂Co, HfCo₂, FeGe, FeSi and Cr₃Si lay about 0.1 to 0.2 eV per atom above measured ones, but those of Pt's alloys with Cr or Fe (CrPt₃, FePt, FePt₃ and Fe₃Pt) lay about as far below.", "r²SCAN can give a metal moments that are too large, or that the real one lacks, and can choose the wrong order."], "caution": "Some of these results are doubtful; see the notes after them.", "structure": {"cell": {"a": 3.068, "c": 9.204}, "sites": [["Ti", "1a", 0, 0, 0], ["Ti", "2g", 0, 0, 0.3417], ["Cr", "1d", 0.5, 0.5, 0.5], ["Rh", "2h", 0.5, 0.5, 0.1634]], "relaxed_in": "r²SCAN", "before_relaxation": {"source": "a guess, made by putting other elements into a known structure and scaling its cell", "space_group": "P4/mmm", "cell": {"a": 3.076, "c": 9.134}, "sites": [["Ti", "1a", 0, 0, 0], ["Ti", "2g", 0, 0, 0.3372], ["Cr", "1d", 0.5, 0.5, 0.5], ["Rh", "2h", 0.5, 0.5, 0.1597]]}}, "values": {"formation_energy_eV_per_atom": -0.579, "energy_above_hull_meV_per_atom": 26, "cohesive_energy_eV_per_atom": 5.32, "band_gap_eV": 0.0, "states_at_fermi_level_per_eV_per_atom": 0.64, "unenhanced_sommerfeld_coefficient_mJ_per_K2_per_mol_of_atoms": 1.5, "density_g_per_cm3": 7.69, "volume_Å3_per_atom": 14.44, "magnetic_order": "ferromagnetic", "kind_of_order_is_decided_in_this_method": false, "net_moment_μB_per_formula_unit": 0.48, "dimensions_of_bonding": 3, "is_polar": false, "nearest_neighbours_Å": {"Ti–Cr": 2.61, "Ti–Rh": 2.64}, "neighbours": {"Ti1": "8 Rh at 2.64 Å and 6 Ti (4 at 3.07 and 2 at 3.15 Å)", "Ti2": "4 Cr at 2.61 Å, 4 Rh at 2.72 Å and 6 Ti (1 at 2.91, 4 at 3.07 and 1 at 3.15 Å)", "Cr": "8 Ti at 2.61 Å, 4 Cr at 3.07 Å and 2 Rh at 3.10 Å", "Rh": "8 Ti (4 at 2.64 and 4 at 2.72 Å), 5 Rh (1 at 3.01 and 4 at 3.07 Å) and 1 Cr at 3.10 Å"}, "lowest_mixture_of_other_formulas": [{"formula": "Ti2Rh", "space_group": "I4/mmm", "share_of_atoms": 0.5, "formation_energy_eV_per_atom": -0.667, "structure_is_from": "the Materials Project"}, {"formula": "TiRh", "space_group": "Cmcm", "share_of_atoms": 0.333, "formation_energy_eV_per_atom": -0.814, "structure_is_by_analogy": true}, {"formula": "Cr", "share_of_atoms": 0.167}], "energy_above_that_mixture_meV_per_atom": 26}, "notes_on_the_results": {"notes": ["Another structure of this formula, one built by analogy with a form of Ti₃CrCo₂, in space group Cmmm, lies 16 meV per atom below the crystal. That structure has a formation energy of −0.595 eV per atom and 14.3 Å³ per atom, and is listed with 6 atoms in its primitive cell. On its own mesh of k-points, that structure's gap is zero in r²SCAN.", "The magnetic order is undecided, since the lowest states are too close to rank with confidence."]}, "run_times": {"relaxation_and_ground_state": ["The learned potential PET-OMat, first guess at the structure, which DFT may not use (6 atoms): 11 s on 4 vCPUs (Intel Xeon).", "r²SCAN single point, 15 runs: from 9 s (6 atoms, 384 k-points, light settings) to 77 s (12 atoms, 200 k-points, spin-polarised, light settings) on 4 vCPUs (Intel Xeon), summing to 8.7 min.", "r²SCAN single point, 4 runs (spin-polarised): from 18 s (24 atoms, 96 k-points, light settings) to 1.7 min (24 atoms, 264 k-points) on 16 vCPUs, summing to 3.0 min.", "r²SCAN relaxation, 5 runs: from 16 s (6 atoms, 432 k-points, spin-polarised, 5 steps) to 2.0 min (24 atoms, 108 k-points, spin-polarised, 6 steps) on 16 vCPUs (Intel Xeon), summing to 6.0 min.", "r²SCAN relaxation (6 atoms, 432 k-points, 6 steps): 21 s on 4 vCPUs (Intel Xeon).", "r²SCAN single point, 6 runs (spin-polarised, light settings): from 23 s (6 atoms, 384 k-points) to 51 s (6 atoms, 400 k-points) on 4 vCPUs (Intel Xeon), summing to 3.9 min.", "r²SCAN single point with band energies (6 atoms, 1,024 k-points, bands at 234 k-points, spin-polarised): 11 s on 16 vCPUs (Intel Xeon).", "Together these used 3.3 vCPU-hours."]}}